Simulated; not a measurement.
{"formula": "ZrFe3", "space_group": "P6_3/mmc", "property": "orbital make-up of the electronic states", "method": {"name": "r²SCAN, with Löwdin's projections of the states", "program": "our DFT code", "known_error": "In our tests on 61 crystals, our DFT code and VASP agreed within 0.05 eV on a centre and 1 point on a share nine times in ten, but another choice of orbitals often changes a share by 10 to 60% of itself, and typically moves a centre by 0.1 eV, or by 0.3 for an early metal's d and 0.7 for a metal's p."}, "notes": ["Our DFT code projects the states on free atoms' orbitals, made orthogonal by Löwdin's method, and our own script averages over energy, so counts and shares are approximate.", "A shell's centre is the mean energy of the middle 80% of its filled states, over all its element's atoms, and its marks are the means around their 10% and 90% points. Its count includes its share of the bonds, so a formally empty shell has one too.", "Energies are from the Fermi level, and states are counted down to −12 eV, or −17 for Zr 4d. A shell may have gaps between its marks, so its centre is a mean and needn't be a level. Weight in a distant band can pull a mark far out, and the centre too.", "Densities of states are of both spins, and are converged to about 5%, except beside narrow peaks and in dips. Those at the Fermi level are averaged over about 0.1 eV, so beside a steep edge they take in its tail.", "The rest of the states lies in shells that aren't named, such as most elements' outer s, or in no orbital, as between the atoms. Most metals' empty p shells aren't projected on, so their neighbours' counts and shares take in part of that weight.", "The remaining notes are on the crystal's structure and ground state.", "r²SCAN puts the magnetic metals Cr, Fe and Co too low in energy beside many of their compounds, so one that has been made can seem unstable, most of all where that element is among its competing phases.", "r²SCAN can give a metal moments that are too large, or that the real one lacks, and can choose the wrong order."], "values": {"filled_shells": {"Zr 4d": {"electrons_per_atom": 3.1, "centre_eV": -2.29, "lower_mark_eV": -4.4, "upper_mark_eV": -0.7}, "Fe 3d": {"electrons_per_atom": 6.8, "centre_eV": -2.46, "lower_mark_eV": -4.2, "upper_mark_eV": -0.8}}, "states_at_the_fermi_level_per_eV_per_atom": 0.5, "mean_states_per_eV_per_atom_in_ranges_from_the_fermi_level": {"−1.5 to 0 eV": 1.23, "−0.3 to 0 eV": 0.54, "0 to 0.3 eV": 0.46, "0 to 1.5 eV": 0.86}, "shares_at_the_fermi_level_percent": {"Fe 3d": 54, "Zr 4d": 23, "the rest": 23}, "states_at_the_fermi_level_per_eV_per_atom_of_its_element": {"Zr 4d": 0.46, "Fe 3d": 0.36}}, "structure": {"cell": {"a": 4.97, "c": 16.04}, "sites": [["Zr", "2c", "1/3", "2/3", 0.25], ["Zr", "4f", "1/3", "2/3", 0.0373], ["Fe", "2a", 0, 0, 0], ["Fe", "2b", 0, 0, 0.25], ["Fe", "2d", "1/3", "2/3", 0.75], ["Fe", "12k", 0.1673, 0.3346, 0.6253]], "relaxed_in": "r²SCAN", "starting_structure": "a calculated one from the Alexandria database"}, "ground_state": {"method": "r²SCAN", "program": "our DFT code", "energy_above_hull_meV_per_atom": 24, "magnetic_order": "ferrimagnetic"}, "notes_on_the_results": {"notes": ["Within 1.5 eV of the Fermi level the density of states, per eV and atom and averaged over about 0.1 eV, is highest (2.03) at −1.15 eV. Within 1.5 eV of the Fermi level it is lowest (0.44) at +0.25 eV."]}, "run_times": {"this_property": ["Our DFT code, r²SCAN single point with density of states (24 atoms, 192 k-points, 900-point k-mesh for the density of states, spin-polarised): 2.8 min on 16 vCPUs (Intel Xeon)."]}}